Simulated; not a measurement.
{"property": "core-level binding energies and their shifts (XPS)", "surface": "α-cristobalite SiO₂(101) with 4.9 single silanols per nm²", "species": "What this step leaves on the surface.", "step": "Co-reactant's ligand exchange, on α-cristobalite SiO₂(101) with 4.9 single silanols per nm²: first VCl₄ binds at O–H and loses Cl as HCl; and in this step H₂O replaces the grafted group's Cl with OH, releasing HCl", "equation": "O–VCl₃* + H₂O → O–VCl₂(OH)* + HCl", "notation": "A star marks what is bound to the surface. The atoms before a grafted atom count the surface's hydrogens that its ligands have taken, and it may be bonded to more.", "molecules": ["VCl₄, vanadium tetrachloride", "H₂O, water", "HCl, hydrogen chloride"], "structure_from": "r²SCAN+rVV10 in our DFT code relaxed it, after a search with a learned potential. In that functional the step's energy is +0.01 eV, where a negative one is downhill. That doesn't show that the step occurs, and the product may have lower forms.", "series": ["Core levels after a step on α-cristobalite SiO₂(101) with 4.9 single silanols per nm²: first MCl₄ binds at O–H and loses Cl as HCl; and in this step H₂O replaces the grafted group's Cl with OH, releasing HCl, changing the central atom M", "Core levels after a step on α-cristobalite SiO₂(101) with 4.9 single silanols per nm²: first VL₄ binds at O–H and loses L as HL; and in this step H₂O replaces the grafted group's L with OH, releasing HL, changing the ligand L", "Core levels after a step on α-cristobalite SiO₂(101) with 4.9 single silanols per nm²: first a precursor of V binds at O–H and loses Cl as HCl; and in this step H₂O replaces the grafted group's Cl with OH, releasing HCl, changing the rest of the precursor", "Core levels after a step on α-cristobalite SiO₂(101) with 4.9 single silanols per nm²: first VCl₄ binds at O–H and loses Cl as HCl; and in this step HY replaces the grafted group's Cl with Y, releasing HCl, changing the molecule HY"], "slab": "The slab was cut from the bulk crystal, with two sheets of tetrahedra. Its lowest layers are held at the bulk's places, and their cut bonds are capped with H. Its top was annealed with the learned potential PET-MAD-S 1.6, and r²SCAN+rVV10 then chose among several forms. Here its cell has 65 O, 32 Si, 16 H, V and 2 Cl in all, on 1.63 nm², which makes 0.61 of the added species per nm².", "definition": "A binding energy is the energy that takes one electron out of that atom's core shell, with the other electrons relaxed and the nuclei held, as in the main line of an X-ray photoelectron spectrum (XPS). It counts from the clean face's vacuum level, with the substrate's own lines held where they are on the clean face, as spectra are aligned in practice. A measured spectrum counts from the sample's Fermi level, and so lies several eV lower, so it's the distances between the lines here, the substrate's included, that compare with one. A shift is this line less the other, so that a positive one is a higher binding energy. Its initial-state part is the change in the depth of the shell's Kohn–Sham level without a hole, and its final-state part is the rest, which is negative where the hole is better screened. Satellites, multiplets and vibrations are left out.", "method": "Plane-wave PAW DFT in VASP 6.6.1, in r²SCAN, HSE06 and PBEsol, all on that one structure, with a cutoff of 450 eV, real-space projectors, Gaussian smearing of 0.05 eV, the Γ point, and the Coulomb kernel cut off across the vacuum. The PAW files are O, Si_GW, H, V_sv and Cl_GW. Each energy is the difference of two self-consistent total energies, with and without the hole (ΔSCF). The hole is spherical and has no spin, and the rest of the core is frozen. The runs are spin-polarised, with the total moment held at 1 μB. The electron leaves the slab. Our own classical correction turns the thin slab, with a hole in every cell, into a thick solid with one hole. It treats the hole as a charge in a layered dielectric (after Komsa and Pasquarello, Phys. Rev. Lett. 110, 095505, 2013), whose permittivity is the slab's own answer to a field in r²SCAN. With a hole the bands' fillings are held, with few or no empty bands, so VASP's warnings of too few bands and of their order are expected. The energy is minimised until a step gains under 3 meV, or for at most 21 steps (twice, if those still gain over 30), in PBEsol from the ground state's orbitals, and then in each other functional from the last one's. That aims at the state which grows out of the ground state, though where the hole pulls an empty level down, electrons can drift into it. Charges are Bader's, from critic2, and count the hole's own. They're only a rough guide to a shift, since a hole makes its atom's basin swell, and the border between two atoms of one element moves easily. So a species' gain of Bader electrons overstates what the hole draws from the slab, most of all where its atom is bonded to the surface. A bond here is a distance within about 0.4 Å of the sum of two covalent radii.", "scale": "The calculation gives only differences, so each functional is made to match one measured line of each element, which no shift depends on: V 2p3/2 at 512.1 eV from the Fermi level in vanadium (as given by the X-Ray Data Booklet), with HSE06 made to match r²SCAN on VOCl3 gas instead; Cl 2p3/2 at 207.39 eV in HCl gas (as given by Beach, 1985); O 1s at 539.9 eV in H2O gas (as given by Ozaki et al., 2016); Si 2p3/2 at 107.1 eV in SiH4 gas (our estimate from the 107.3 eV that Ozaki et al., 2016 give for Si 2p, which we take for the doublet's centre). ", "known_errors": "Our lab check was on OH, water and small molecules on oxides, half of them on TiO₂. r²SCAN missed 14 measured shifts between two lines of one element in one sample by 0.30 eV on average, or 11% of their mean size (HSE06 by 0.31 eV and PBEsol by 0.29 eV), and by 1.1 at most, and had the right sign in 14 of the 14 of 0.2 eV or more. It missed 4 distances between lines of unlike elements by 0.34 eV on average, or 0.16% (HSE06 by 0.26 eV and PBEsol by 0.53 eV), and by 0.5 at most. That met our own marks. It had no case like this one, with such a species on this sort of substrate, so these values' errors may be larger. A transition metal's own line in a compound is less sure: r²SCAN missed 6 measured shifts of Ti, Cr, Fe and Co between gases by 0.45 eV on average, or 18% (HSE06 by 0.30 eV). The scale of V is set in a metallic crystal, and carries over to other materials less well. On such scales r²SCAN's binding energies of gases were off from measurements by -0.1 to +0.1 eV for Sn, -1.2 to -0.3 eV for Ti, -1.1 to -0.3 eV for Cr, +0.3 to +0.4 eV for Fe and +0.2 to +0.9 eV for Co (at most 0.3%), and no other element was tested. A distance between such a line and another element's has that error too, and shifts between like compounds should be surer. On the molecules by which we chose the PAW files, r²SCAN's shifts differed on average from those of all-electron PySCF, whose whole core relaxes, by 0.21 eV for V (5%; 2 molecules; 0.01 eV in the final-state part alone), 0.09 eV for Cl (3%; 7 molecules; 0.03 eV in the final-state part alone), 0.03 eV for O (2%; 8 molecules; 0.05 eV in the final-state part alone) and 0.18 eV for Si (7%; 6 molecules; 0.11 eV in the final-state part alone). In tests on a few insulators and semiconductors, a line moved by 0.03 eV on average and 0.16 at most with the holes twice as far apart, at the same coverage (21 holes, in PBEsol); by 0.03 eV on average and 0.10 at most with a thicker slab (9 holes, in PBEsol); by 0.01 eV on average and 0.08 at most with a finer k-mesh (15 holes, in PBEsol); by 0.03 eV on average and 0.13 at most with a cutoff of 600 eV and exact projectors (9 holes, in r²SCAN). Between our thin slabs of one compound, the distance of the substrate's own lines from each other varies by up to about 0.4 eV (0.7 in SrTiO₃). No shift of a surface species from a free molecule was checked against measurements, and such a one also has the error of the face's vacuum level. The lines are for this coverage, and include the field of the species in the other cells. In three PBEsol tests outside metals, a quarter of the coverage moved a line by 0.14 to 0.37 eV, or 14 to 27% of the species' change to the vacuum level. A line also depends on its structure: bonds 0.02 Å shorter moved one molecule's Hf 4f by 0.22 eV.", "substrate": {"about": "Its own lines are of a hole on one atom near the clean slab's middle, which is only 4 Å under its outermost atoms, moved by their initial-state shifts to the mean of that element's atoms there.", "binding_energy_eV": {"Si 2p3/2": {"r²SCAN": 108.64, "HSE06": 108.69, "PBEsol": 108.4}, "O 1s": {"r²SCAN": 537.97, "HSE06": 537.95, "PBEsol": 537.94}}, "electronic_permittivity_in_the_slab's_middle_in_r²SCAN": 2.2, "change_of_the_vacuum_level_from_the_clean_face's_in_r²SCAN_eV": 0.3}, "lines": [{"line": "V 2p3/2", "atom": "V1", "which_is": "V in Cl2HOV, bonded to O and 2 Cl, and to O of the surface", "atoms_like_it_with_itself": 1, "bond_lengths_ang": {"O": [1.72], "Cl": [2.16, 2.22], "surface O": [1.76]}, "height_over_the_clean_face's_outermost_heavy_atom_ang": 1.2, "rerun": "So r²SCAN and HSE06 were run again from r²SCAN's own ground state, which stops sooner, with less of that transfer, and those are the values here. Where a transfer is real, the first value may be the better one. PBEsol's correction for the images takes the new dipole too. At first r²SCAN gave 522.35 eV.", "doubt": "Its energy was slow to settle, probably as electrons drifted into a level that the hole pulls down. So every functional's value may include some or all of that transfer, and a measured line may be split, or lie higher. The atom has a moment, so its measured line is split by the hole's spin, and this is only about the mean of those parts.", "binding_energy_eV": {"r²SCAN": 522.51, "HSE06": 522.53, "PBEsol": 522.0}, "shifts": [{"from": "free VOCl3's V bonded to O and 3 Cl", "eV": {"r²SCAN": -1.92, "HSE06": -1.9, "PBEsol": -1.91}, "initial-state_part_in_r²SCAN_eV": -1.26, "final-state_part_in_r²SCAN_eV": -0.66}], "in_r²SCAN": {"bader_charge_without_and_with_the_hole_e": [1.98, 1.75], "species'_gain_of_bader_electrons_with_the_hole": 0.42, "moment_without_and_with_the_hole_muB": [0.96, 1.2], "correction_for_the_hole's_images_already_included_eV": 2.16}}, {"line": "Cl 2p3/2", "atom": "Cl2", "which_is": "Cl in Cl2HOV, bonded to V", "atoms_like_it_with_itself": 2, "bond_lengths_ang": {"V": [2.16]}, "height_over_the_clean_face's_outermost_heavy_atom_ang": 2.3, "binding_energy_eV": {"r²SCAN": 204.62, "HSE06": 204.69, "PBEsol": 204.63}, "shifts": [{"from": "free HCl's Cl bonded to H", "eV": {"r²SCAN": -2.77, "HSE06": -2.7, "PBEsol": -2.76}, "initial-state_part_in_r²SCAN_eV": -0.48, "final-state_part_in_r²SCAN_eV": -2.29}], "in_r²SCAN": {"bader_charge_without_and_with_the_hole_e": [-0.5, 0.13], "species'_gain_of_bader_electrons_with_the_hole": 0.18, "range_of_the_like_atoms'_initial-state_shifts_from_this_one_eV": [0.0, 0.24], "correction_for_the_hole's_images_already_included_eV": 2.24}}, {"line": "O 1s", "atom": "O3", "which_is": "O in Cl2HOV, bonded to H and V", "atoms_like_it_with_itself": 1, "bond_lengths_ang": {"H": [0.99], "V": [1.72]}, "hydrogen_bonds": ["donated to O, 1.81 Å from the H"], "height_over_the_clean_face's_outermost_heavy_atom_ang": 1.4, "binding_energy_eV": {"r²SCAN": 537.48, "HSE06": 537.51, "PBEsol": 537.47}, "shifts": [{"from": "the substrate's own line", "eV": {"r²SCAN": -0.49, "HSE06": -0.44, "PBEsol": -0.47}, "initial-state_part_in_r²SCAN_eV": 0.44, "final-state_part_in_r²SCAN_eV": -0.93}, {"from": "free H2O's O bonded to 2 H", "eV": {"r²SCAN": -2.42, "HSE06": -2.39, "PBEsol": -2.43}, "initial-state_part_in_r²SCAN_eV": 1.03, "final-state_part_in_r²SCAN_eV": -3.45}], "in_r²SCAN": {"bader_charge_without_and_with_the_hole_e": [-1.12, -0.74], "species'_gain_of_bader_electrons_with_the_hole": 0.21, "correction_for_the_hole's_images_already_included_eV": 2.18}}, {"line": "O 1s", "atom": "O4", "which_is": "surface O bonded to Si, and to V of the species", "atoms_like_it_with_itself": 1, "bond_lengths_ang": {"Si": [1.63], "species V": [1.76]}, "height_over_the_clean_face's_outermost_heavy_atom_ang": -0.3, "binding_energy_eV": {"r²SCAN": 537.37, "HSE06": 537.39, "PBEsol": 537.38}, "shifts": [{"from": "the substrate's own line", "eV": {"r²SCAN": -0.61, "HSE06": -0.56, "PBEsol": -0.56}, "initial-state_part_in_r²SCAN_eV": 0.35, "final-state_part_in_r²SCAN_eV": -0.96}], "in_r²SCAN": {"bader_charge_without_and_with_the_hole_e": [-1.33, -0.81], "correction_for_the_hole's_images_already_included_eV": 2.1}}], "agreement_of_the_functionals": {"shifts_whose_sign_they_agree_on": 5, "shifts_whose_sign_they_disagree_on": 0, "their_mean_span": "0.05 eV, or 3% of the shifts' mean size"}, "clean_face's_top_atoms'_binding_energies_in_r²SCAN_eV": ["O bonded to H and Si, 0.3 Å deep: 538.52", "O bonded to 2 Si, 1.3 Å deep: 538.13", "O bonded to 2 Si, 1.9 Å deep: 538.04", "O bonded to 2 Si, 2.9 Å deep: 537.98"], "structure": {"about": "In Å, with z along the outward normal. The atoms with lines are numbered, and the rest of the species and the slab's nearest atoms follow.", "cell_ang": [[12.857, 0.0, 0.0], [-2.052, 12.692, 0.0], [0.0, 0.0, 21.0]], "atoms": ["V1 0.00 0.00 0.00", "Cl2 -1.72 -0.67 1.12", "O3 1.21 -1.21 0.18", "O4 -0.69 0.53 -1.53", "Cl 0.72 1.88 0.92", "H 1.83 -1.60 -0.49", "Si -0.84 -0.07 -3.04", "O 2.99 -2.56 -1.47", "H 3.88 -2.38 -1.14", "H 2.69 1.35 -0.39", "H -0.44 3.57 -0.68", "O -0.27 1.03 -4.07", "O 0.02 -1.44 -3.11", "O -2.36 -0.47 -3.37", "O 2.88 0.85 -1.19", "Si 2.89 -3.20 -2.98", "O 1.69 2.47 -2.95", "Si 0.52 2.45 -4.06", "O 1.37 -3.62 -3.27", "O -1.07 4.14 -1.14", "O -3.68 1.73 -3.10"]}, "run_times": ["the ground state of a slab in VASP, in PBEsol and then r²SCAN and then HSE06, with its answer to a field (116 atoms): 3,025 s on 16 vCPUs (AMD EPYC).", "a core hole of a slab in VASP, in PBEsol and then r²SCAN and then HSE06, 4 runs (116 atoms): 1,503 to 3,405 s each on 16 vCPUs (AMD EPYC, Intel Xeon).", "a core hole of a slab in VASP, in r²SCAN and then HSE06 (116 atoms): 2,541 s on 16 vCPUs (Intel Xeon)."]}